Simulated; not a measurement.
{"formula": "Sr3Ag3Zn", "space_group": "C2/m", "property": "orbital make-up of the electronic states", "method": {"name": "r²SCAN, with Löwdin's projections of the states", "program": "our DFT code", "known_error": "In our tests on 61 crystals, our DFT code and VASP agreed within 0.05 eV on a centre and 1 point on a share nine times in ten, but another choice of orbitals often changes a share by 10 to 60% of itself, and typically moves a centre by 0.1 eV, or by 0.3 for an early metal's d and 0.7 for a metal's p."}, "notes": ["Our DFT code projects the states on free atoms' orbitals, made orthogonal by Löwdin's method, and our own script averages over energy, so counts and shares are approximate.", "A shell's centre is the mean energy of the middle 80% of its filled states, over all its element's atoms, and its marks are the means around their 10% and 90% points. Its count includes its share of the bonds, so a formally empty shell has one too.", "In our tests against measurement (in arXiv:1505.05245 and arXiv:2007.11150), r²SCAN put the d states of Zn and Cd 1.6 to 3.2 eV too high.", "Energies are from the Fermi level, and states are counted down to −12 eV, or −17 for Zn 3d. A shell may have gaps between its marks, so its centre is a mean and needn't be a level. Weight in a distant band can pull a mark far out, and the centre too.", "Densities of states are of both spins, and are converged to about 5%, except beside narrow peaks and in dips. Those at the Fermi level are averaged over about 0.1 eV, so beside a steep edge they take in its tail.", "The empty d shell of Sr is projected on for the shares, and not for the counts.", "The d shell of Sr is wide enough to take in part of the neighbours' states, so its weight at the Fermi level can be too high."], "caution": "Some of these results are doubtful; see the notes after them.", "values": {"filled_shells": {"Ag 4d": {"electrons_per_atom": 9.9, "centre_eV": -5.06, "lower_mark_eV": -5.6, "upper_mark_eV": -4.5}, "Zn 3d": {"electrons_per_atom": 10.0, "centre_eV": -7.5, "lower_mark_eV": -7.6, "upper_mark_eV": -7.3}}, "states_at_the_fermi_level_per_eV_per_atom": 0.46, "mean_states_per_eV_per_atom_in_ranges_from_the_fermi_level": {"−1.5 to 0 eV": 0.37, "−0.3 to 0 eV": 0.48, "0 to 0.3 eV": 0.58, "0 to 1.5 eV": 0.76}, "shares_at_the_fermi_level_percent": {"Sr 4d": 54, "Ag 4d": 2, "the rest": 43}, "states_at_the_fermi_level_per_eV_per_atom_of_its_element": {"Sr 4d": 0.58, "Ag 4d": 0.024, "Zn 3d": 0.004}}, "structure": {"cell": {"a": 11.666, "b": 4.581, "c": 16.093, "beta": 110.61}, "sites": [["Sr", "4i", 0.0432, 0, 0.3909], ["Sr", "4i", 0.1019, 0, 0.9213], ["Sr", "4i", 0.2542, 0, 0.236], ["Ag", "4i", 0.3629, 0, 0.4572], ["Ag", "4i", 0.3935, 0, 0.9208], ["Ag", "4i", 0.4472, 0, 0.76], ["Zn", "4i", 0.2504, 0, 0.6021]], "relaxed_in": "r²SCAN", "starting_structure": "a calculated one from the Alexandria database"}, "ground_state": {"method": "r²SCAN", "program": "our DFT code", "energy_above_hull_meV_per_atom": 7, "magnetic_order": "none"}, "notes_on_the_results": {"notes": ["Within 1.5 eV of the Fermi level the density of states, per eV and atom and averaged over about 0.1 eV, is highest (0.90) at +1.45 eV. Within 1.5 eV of the Fermi level it is lowest (0.27) at the lower end of that range.", "The rest of the states lies in shells that aren't named, such as most elements' outer s, or in no orbital, as between the atoms. At the Fermi level it is so large that the named shells are a poor description. Most metals' empty p shells aren't projected on, so their neighbours' counts and shares take in part of that weight."]}, "run_times": {"this_property": ["Our DFT code, r²SCAN single point with density of states, 2 runs (14 atoms, 9×9×9 k-mesh, 16×16×16 k-mesh for the density of states): 4.7 to 4.8 min each on 16 vCPUs (AMD EPYC).", "Of these, the runs added for the analysis of the shells (methods run: r²SCAN) used 75 vCPU-minutes.", "Of these, the runs added for the analysis of the Fermi level (methods run: r²SCAN) used 77 vCPU-minutes.", "A calculation may also rest on runs that weren't added for it."]}}